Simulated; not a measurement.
{"formula": "C10H5FO3", "space_group": "P-1", "property": "band gap", "method": {"name": "HSE06, without phonons or spin–orbit coupling, but for the values that name the coupling", "program": "dft", "known_error": ""}, "notes": ["HSE06's band edges were sought on its k-mesh, at points where the ground state's bands lie at or near their edges, and where its own levels pointed to a narrower gap. So a place that symmetry doesn't fix is usually taken from those bands, and is only rough.", "Coordinates of k are in the reciprocal axes of the conventional cell."], "structure": {"cell": {"a": 5.577, "b": 8.312, "c": 8.821, "alpha": 112.1, "beta": 99.33, "gamma": 96.11}, "sites": [["C", "2i", 0.0277, 0.214, 0.475], ["C", "2i", 0.0414, 0.911, 0.6966], ["C", "2i", 0.0855, 0.5386, 0.3075], ["C", "2i", 0.0969, 0.9479, 0.2235], ["C", "2i", 0.1264, 0.4662, 0.8002], ["C", "2i", 0.1318, 0.666, 0.4702], ["C", "2i", 0.2392, 0.2251, 0.5919], ["C", "2i", 0.2493, 0.9071, 0.7989], ["C", "2i", 0.2896, 0.3502, 0.7548], ["C", "2i", 0.4068, 0.7816, 0.7405], ["H", "2i", 0.009, 0.865, 0.0903], ["H", "2i", 0.2095, 0.4462, 0.2687], ["H", "2i", 0.306, 1.0027, 0.928], ["H", "2i", 0.3637, 0.134, 0.554], ["H", "2i", 0.4528, 0.3588, 0.8447], ["O", "2i", 0.286, 0.9207, 0.2911], ["O", "2i", 0.3408, 0.6669, 0.5749], ["O", "2i", 0.4052, 0.2306, 0.1758], ["F", "2i", 0.1798, 0.5918, 0.9573]], "relaxed_in": "r²SCAN+rVV10", "starting_structure": "a measured one from the Crystallography Open Database"}, "values": {"band_gap_eV": 2.86, "gap_type": "indirect", "valence_top_at": "zone-boundary point k = (0.5, 0, −0.5)", "conduction_bottom_at": "near k = (0.5, −0.5, 0.3)", "least_direct_gap_eV": 2.92, "least_direct_gap_at": "zone-boundary point k = (0.5, 0, −0.5)", "band_gap_with_spin_orbit_eV": 2.86}, "ground_state": {"method": "r²SCAN+rVV10", "program": "dft", "energy_above_hull_meV_per_atom": 298, "band_gap_eV": 2.14, "magnetic_order": "none"}, "notes_on_the_results": {"notes": ["Spin–orbit coupling doesn't change the gap in r²SCAN on this structure, and so is taken not to change HSE06's.", "The remaining notes are on the crystal's structure and ground state.", "Its volume ends 8% smaller than in the measured structure from which it began. The calculation leaves out thermal and zero-point expansion."]}, "run_times": {"this_property": ["HSE06 single point with band energies (38 atoms, 36 k-points, bands at 8 k-points): 21 s on 32 vCPUs (AMD EPYC).", "r²SCAN single point, 2 runs (38 atoms): 8 s (36 k-points) and 13 s (112 k-points) on 16 vCPUs (AMD EPYC).", "r²SCAN single point with band energies, 2 runs (38 atoms, 36 k-points): 10 s (bands at 52 k-points) and 12 s (bands at 151 k-points) on 16 vCPUs (AMD EPYC).", "r²SCAN+SOC single point with band energies (38 atoms, 36 k-points, with a search for the band edges over many further k-points): 25 s on 16 vCPUs (AMD EPYC).", "Together these used 29 vCPU-minutes.", "Of these, the runs added for a study of the band edges with spin–orbit coupling (methods run: r²SCAN, r²SCAN+SOC) used 18 vCPU-minutes.", "A calculation may also rest on runs that weren't added for it."]}}